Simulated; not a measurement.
{"formula": "YCo3Ga2", "space_group": "P-62m", "property": "Bader charges", "method": {"name": "r²SCAN, with Bader's analysis of the density", "program": "our DFT code", "known_error": "In our tests on over 100 crystals, our DFT code's and VASP's mean charges of an element differed by 0.01 e in the median, and by about 0.3 e at most, in perchlorates, where our DFT code's match a calculation with all the electrons."}, "notes": ["Sites are numbered by element in the order of the structure's list, and are given only where an element's atoms differ by 0.05 e or more.", "A Bader charge is not an oxidation state: in a salt it's usually smaller, and in an alloy it also counts how the atoms share the space.", "Our own script averages the atoms' charges, and gives any maximum of the density on a bond between two like atoms of a non-metal or metalloid to those atoms.", "Electrons between the atoms, as in an electride, count as an atom's unless the density has a maximum there.", "The remaining notes are on the crystal's structure and ground state.", "r²SCAN puts the magnetic metals Cr, Fe and Co too low in energy beside many of their compounds, so one that has been made can seem unstable, most of all where that element is among its competing phases.", "r²SCAN can give a metal moments that are too large, or that the real one lacks, and can choose the wrong order."], "caution": "The crystal's structure or ground state is in some doubt; see the notes after the results.", "values": {"mean_charges_e": {"Y": 1.71, "Co": -0.42, "Ga": -0.22}, "charges_of_unlike_sites_e": {"Y1": 1.66, "Y2": 1.73, "Co1": -0.26, "Co2": -0.5, "Ga1": -0.28, "Ga2": -0.16}, "mean_basin_volumes_Å3": {"Y": 14.8, "Co": 14.3, "Ga": 16.2}}, "structure": {"cell": {"a": 8.868, "c": 3.971}, "sites": [["Y", "1a", 0, 0, 0], ["Y", "2d", "1/3", "2/3", 0.5], ["Co", "3g", 0.293, 0, 0.5], ["Co", "6j", 0.178, 0.3617, 0], ["Ga", "3f", 0.498, 0, 0], ["Ga", "3g", 0.7247, 0, 0.5]], "relaxed_in": "r²SCAN", "starting_structure": "a guess, made by putting other elements into another crystal's structure, and relaxing or resizing it with learned potentials"}, "ground_state": {"method": "r²SCAN", "program": "our DFT code", "energy_above_hull_meV_per_atom": 55, "magnetic_order": "antiferromagnetic"}, "notes_on_the_results": {"notes": ["The remaining notes are on the crystal's structure and ground state.", "In its magnetic order, a distortion strains the crystal by up to 0.4% and shifts atoms by up to 0.02 Å, which is averaged out in the structure that is given."]}, "run_times": {"this_property": ["Our DFT code, r²SCAN single point with Bader charges (36 atoms, 234 k-points, spin-polarised): 15 min on 16 vCPUs (Intel Xeon)."]}}